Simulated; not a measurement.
{"formula": "ZrSnF6", "space_group": "P2/c", "property": "doping limits", "method": {"name": "r²SCAN+rVV10 supercells of the charged native defects, at one k-point, corrected for their size, and set against HSE06's band edges", "program": "VASP 6.6.1, with our DFT code for the band edges and the permittivity, and pydefect 0.10.1 for the correction", "known_error": "Where two crystals' limits differed by 0.75 eV or more, the one with the lower value had reached the higher measured carrier density in 26 of 26 p-type pairs, mostly against three oxides, and 36 of 47 n-type ones, and in wide gaps the limits can be too hopeful by 0.7 eV or more."}, "notes": ["The limits are from vacancies of Zr, Sn and F; interstitial Zr, Sn and F; the antisites F on Zr, F on Sn, Zr on F, Zr on Sn, Sn on F and Sn on Zr. Net charges are in brackets, with any spin. With its electrons paired, each is taken at its usual charges, or, if it has none, at growing charges of both signs, up to one that is too great for it, and beyond 4 only as far as its ions' full charges lead. Unpaired electrons are tried where one of those states has a level for them. A listed state needn't be the defect's stable one anywhere in the gap, and at a high charge may include carriers that the host traps beside it. The supercell has 96 atoms, and its images lie 10.3 Å apart. There, at one mean-value k-point, away from Γ, VASP relaxed 112 defect structures with PBEsol, and then, with r²SCAN+rVV10, each defect's best at each charge that it held. A relaxation stops, often at its first step in the second functional, once it is predicted to gain under 4 meV more in the first or 8 meV in the second, and that gain is counted. One that runs out of steps may have up to 50 meV left. The size correction (after Kumagai and Oba) uses a static permittivity of 10 to 26 by axis.", "A limit is the Fermi level at which the first of these native defects costs nothing, and says nothing of whether a dopant dissolves or is shallow. The growth may be as rich in F as the element is at 0 K, and isn't limited by the hot gas.", "The remaining notes are on the crystal's structure and ground state.", "The gap of a halide in r²SCAN+rVV10 is typically 25 to 35% too narrow, by our tests."], "caution": "The crystal's structure or ground state is in some doubt; see the notes after the results.", "values": {"host_band_gap_eV": 5.03, "p_type_limit_above_valence_band_eV": 1.39, "n_type_limit_below_conduction_band_eV": 1.78, "growth_for_these_limits": "the best for each doping"}, "structure": {"cell": {"a": 6.614, "b": 5.128, "c": 7.319, "beta": 120.01}, "sites": [["Zr", "2e", 0, 0.02, 0.25], ["Sn", "2f", 0.5, 0.5294, 0.25], ["F", "4g", 0.1074, 0.1955, 0.0262], ["F", "4g", 0.2351, 0.3075, 0.4157], ["F", "4g", 0.3083, 0.1689, 0.8099]], "relaxed_in": "r²SCAN+rVV10", "starting_structure": "a measured one from the Crystallography Open Database"}, "ground_state": {"method": "r²SCAN+rVV10", "program": "our DFT code", "energy_above_hull_meV_per_atom": 0, "magnetic_order": "none"}, "notes_on_the_results": {"notes": ["Aligned by the mean electrostatic potential, HSE06's valence-band top lies 0.45 eV below r²SCAN+rVV10's, and its conduction-band bottom 0.35 eV above r²SCAN+rVV10's, whose gap is 4.23 eV with the supercell's settings. These values leave out spin–orbit coupling, which narrows the ground state's gap by 0.04 eV. HSE06 can make a gap this wide too narrow, and both limits too hopeful. In our tests the limits were up to 0.7 eV too hopeful in main-group oxides and nitrides, and the gaps fell shortest in salts, while those of titanates and a tantalate were about right. The chemical potentials are bounded by the crystal's competing phases, calculated in our DFT code with r²SCAN+rVV10 at 0 K. Any lower form of its own formula is ignored.", "p-type limit: 1.39 eV, counted from the valence-band top into the gap. With the Fermi level there, the F vacancy (+) costs nothing. This is in the growth that favours p-type doping most, with chemical potentials, counted from the elements at 0 K, of −7.08 eV for Zr, −0.69 eV for Sn and −3.34 eV for F, in equilibrium with solid ZrF₄ from the Materials Project and solid Sn₃F₈ from the Materials Project.", "In that growth, with the Fermi level at the valence-band top, the formation energies, in the order in which the donors would pin it, are −1.39 eV for the F vacancy (+), −3.85 eV for Sn on F (3+), −4.75 eV for interstitial Sn (4+), −5.93 eV for Zr on F (5+), −2.29 eV for Zr on Sn (2+), −4.54 eV for interstitial Zr (4+), −2.18 eV for interstitial Sn (2+), −3.20 eV for interstitial Sn (3+, spin 1/2), −3.12 eV for Zr on F (4+, spin 1/2), −1.36 eV for Sn on F (2+, spin 1/2), −1.82 eV for interstitial Zr (3+, spin 1/2), −0.03 eV for Zr on F (3+), 0.00 eV for interstitial F (+), 0.84 eV for interstitial Sn (+, spin 1/2), 1.19 eV for Sn on F (+), 1.21 eV for Zr on Sn (+, spin 1/2), 3.69 eV for Zr on F (2+, spin 1/2), 2.92 eV for F on Sn (+) and 6.96 eV for Zr on F (+). For F on Zr (+), F on Zr (3+) and F on Sn (3+) there is only a rough estimate from PBEsol, by which each would pin the Fermi level later. Around the F vacancy (+), its 2 nearest Zr (at first 2.09 to 2.27 Å away) move about 0.2 Å outwards, and its 2 nearest F (at first 2.37 to 2.53 Å away) move about 0.45 Å inwards.", "n-type limit: 1.78 eV, counted from the conduction-band bottom into the gap. With the Fermi level there, the Sn vacancy (2−) costs nothing. This is in the growth that favours n-type doping most, with chemical potentials, counted from the elements at 0 K, of −5.71 eV for Zr, 0.00 eV for Sn and −3.68 eV for F, in equilibrium with elemental Sn and solid ZrF₄ from the Materials Project.", "In that growth, with the Fermi level at the conduction-band bottom, the formation energies, in the order in which the acceptors would pin it, are −3.56 eV for the Sn vacancy (2−), −3.07 eV for Sn on Zr (2−), −5.85 eV for the Zr vacancy (4−), −4.32 eV for F on Sn (3−), −6.96 eV for F on Zr (5−), −1.11 eV for interstitial F (−), −1.91 eV for interstitial F (2−, spin 1/2), −3.67 eV for F on Zr (4−, spin 1/2), −2.16 eV for the Zr vacancy (3−, spin 1/2), −1.30 eV for F on Sn (2−, spin 1/2), −0.40 eV for Sn on Zr (−, spin 1/2), −0.28 eV for Sn on F (4−, spin 1/2), 0.55 eV for Sn on F (3−), 0.67 eV for the F vacancy (−), 1.65 eV for Sn on F (2−, spin 1/2), 2.58 eV for F on Zr (3−, spin 1), 1.25 eV for F on Sn (−), 5.00 eV for F on Zr (2−, spin 1/2), 2.98 eV for Sn on F (−), 7.58 eV for Zr on F (2−, spin 1/2) and 8.03 eV for Zr on F (−). For F on Zr (−), a lower form of F on Zr (3−, spin 1) and Zr on F (3−) there is only a rough estimate from PBEsol, by which each would pin the Fermi level later. Around the Sn vacancy (2−), its 4 nearest F (at first 2.18 to 2.34 Å away) move about 0.1 Å outwards.", "The F vacancy (2−) is left out, since it doesn't hold that charge here, and gives electrons to the conduction band or to distant atoms. Whether a defect holds a charge was tested only in PBEsol or r²SCAN, so a state that is left out might be held with the Fermi level between r²SCAN's band edge and HSE06's. One of the runs for F on Sn (3−) gave no usable energy, so a cheaper form may have been missed.", "The remaining notes are on the crystal's structure and ground state.", "Only estimates put some other structures of this formula higher, so one may still be lower. They rest partly on a stored DFT result in our DFT code's r²SCAN, shifted by a fit to the scale of our DFT code's r²SCAN+rVV10, and partly on a structure that a learned potential relaxed, and DFT didn't."]}, "run_times": {"this_property": ["Our DFT code, r²SCAN single point (16 atoms, 48 k-points): 8 s on 4 vCPUs (AMD EPYC).", "Our DFT code, r²SCAN single point (16 atoms, 180 k-points): 6 s on 16 vCPUs (AMD EPYC).", "Our DFT code, r²SCAN single point with band energies (16 atoms, 48 k-points, bands at 103 k-points): 12 s on 16 vCPUs (Intel Xeon).", "Our DFT code, r²SCAN single point with band energies, 2 runs (16 atoms, 48 k-points): 11 s (bands at 18 k-points) and 12 s (bands at 33 k-points) on 4 vCPUs (AMD EPYC).", "Our DFT code, HSE06 single point with band energies (16 atoms, 30 k-points, bands at 2 k-points): 53 s on 16 vCPUs (AMD EPYC).", "Our DFT code, r²SCAN single point with band energies (16 atoms, 96 k-points, bands at 4 k-points): 9 s on 4 vCPUs (AMD EPYC).", "Our DFT code, r²SCAN DFPT Γ-point phonons, permittivity and Born charges with their ground state (16 atoms, 48 k-points, further k-points of its own for the field's response): 30 s on 16 vCPUs (AMD EPYC).", "pydefect, finite-size charge corrections, 153 runs: 2 to 3 s each on 4 vCPUs, summing to 5.2 min.", "Its runs, timed or not, include those on the perfect crystal, and any on an element, but not those behind its hull of competing phases."]}}